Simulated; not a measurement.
{"material": "A free film of polar orthorhombic (Pca2₁) Hf0.5Zr0.5O2 with (011) faces, 8 layers of cations thick, in a 1×2 cell, at its crystal's own lattice, with 3 × (F⁻ added on the polarisation's positive face and O replaced by F on its negative one) in the cell", "series": ["A free film of polar orthorhombic (Pca2₁) Hf0.5Zr0.5O2 with (011) faces, 8 layers of cations thick, in a 1×2 cell, at its crystal's own lattice. What changes is what cancels the polarisation's bound charge.", "A free film of a compound in the phase polar orthorhombic (Pca2₁) with (011) faces, 8 layers of cations thick, in a 1×2 cell, at its crystal's own lattice, with 3 × (F⁻ added on the polarisation's positive face and O replaced by F on its negative one) in the cell. What changes is the compound.", "A free film of polar orthorhombic (Pca2₁) Hf0.5Zr0.5O2 with (011) faces, 8 layers of cations thick, in a 1×2 cell, at its crystal's own lattice, with n × (F⁻ added on the polarisation's positive face and O replaced by F on its negative one) in the cell. What changes is the number n."], "method": "Plane-wave PAW DFT in VASP 6.6.1, with static nuclei and a 600 eV cutoff, on a neutral periodic film of Zr16Hf16O61F6 with 14 Å of vacuum and a dipole correction. It was cut from the crystal's r²SCAN+rVV10 structure (indexed on a cell of 5.248, 5.039 and 5.061 Å at 90.0°, 90.2° and 90.0°), with a face of 5.248 × 14.284 Å at 89.9°. Hf and Zr fill alternate planes, which cross the film. Energies are on a 2×1 k-mesh that is shifted off Γ. Levels are on a 2×1 one with Γ, which can miss a band's edge, and so are HSE06's energies, as differences from r²SCAN+rVV10's. One-shot HSE06 is HSE06's energy and levels on r²SCAN+rVV10's orbitals, without self-consistency. There is no vibrational energy, substrate or electrode. The learned potential PET-MAD, with an electrostatic term of ours, relaxed 1403 arrangements of a face on 2 cuts of the crystal, with the inside held, and then 64 whole films. It also relaxed 9 starts made from the forms that like films take at another thickness or strain, in a smaller cell or in a like compound, or from its own with Hf and Zr exchanged. This film comes from such a start. With steps from PET-MAD, r²SCAN+rVV10 relaxed 9 structures, and this is the lowest that keeps the phase. The others ended +0.05, +0.21, +0.50, +0.56, +0.62, +0.80, +0.89 and +0.89 eV from it. No larger cell was searched, and no other phase unless this film or a like one fell into it. Its cations were cut only as they can be in the face's smallest cell. Every atom was free, with no symmetry. The other functionals' values are single points on that structure and on its crystal's. By our own marks, a film keeps its phase if at most a twentieth of its middle layers' bonds break, as few are new, and as vectors they lie within 0.35 Å of the crystal's on average. A bond that moves by over 1.2 Å counts as broken.", "known_errors": ["We have no measured energy for this sort of ending.", "The crystals' ionisation energies in HSE06, one-shot or self-consistent, against 9 from photoemission on oxides and GaN: 7% off on average (our mark is 10%), and 3 are too large in size; the changes between them are 71% off (mark 50%), and 24 of 27 go the right way. This missed our marks.", "A search with twice the effort, from another seed, found a lower form, by over 0.02 J/m², in 3 of 34 films with an ending or moved ions that keep their phase. The largest gain was 0.09 J/m², or 8% of their mean surface energy.", "The records give the forms so found, but a film with no such start may have missed as much.", "In PBEsol, Quantum ESPRESSO's energies for each area differ from VASP's by 1.1% on average, in 82 of our bare films.", "On average over the 306 of our bare Hf0.5Zr0.5O2 films that had both, one-shot HSE06 differs from self-consistent HSE06 by 0.2% in the energy for each area, +0.05 eV (+0.6%) in the ionisation energy and +0.13 eV (+2.4%) in the gap."], "doubts": ["Some of these results are doubtful; see the notes after them."], "thickness_at_the_crystal's_density_nm": 1.43, "r²SCAN+rVV10_phase": "Of the 162 bonds that its middle has as cut, it has broken 8, and it has made 5 new. As vectors they lie 0.27 Å from the crystal's. The coordination there is 6.8. So it keeps its phase.", "energies": {"about": "The film's energy over that of its crystal and the gases, for the area of its two faces, so it's their mean. The cell takes up 6 HF and gives off 3 H2O, as free molecules at 0 K.", "excess_energy_J_per_m2": {"r²SCAN+rVV10": 0.874, "r²SCAN": 0.657, "PBEsol": 0.628, "LDA": 0.774, "one-shot HSE06": 0.597, "spread_as_percent_of_the_main_value": 32}, "the_compound's_usual_phase": "monoclinic (P2₁/c)", "the_film's_energy_over_that_phase's_crystal_and_the_gases_meV_per_cation": {"r²SCAN+rVV10": 294.1, "r²SCAN": 246.8, "PBEsol": 238.9, "LDA": 269.5, "one-shot HSE06": 240.8}, "its_own_crystal's_part_of_that_meV_per_cation": {"r²SCAN+rVV10": 38.7, "r²SCAN": 54.6, "PBEsol": 55.2, "LDA": 43.3, "one-shot HSE06": 66.1}, "energy_of_the_change_from_the_bare_film_eV": {"for": "each pair of charges", "r²SCAN+rVV10": -3.622, "r²SCAN": -3.494, "PBEsol": -3.194, "LDA": -3.445, "one-shot HSE06": -3.239, "methods_agree_on_the_sign": "yes"}}, "r²SCAN+rVV10_stress": {"about": "The film's stress beyond its crystal's, as the mean of its two faces. It's positive where a face would shrink, and x is along the cell's first axis.", "excess_stress_N_per_m": {"xx": -0.55, "yy": 3.8, "xy": -0.11}}, "r²SCAN+rVV10_polarisation": {"the_crystal's_bound_charge_by_formal_charges": "1.82 e on each face of the cell (39 μC/cm²), positive on the bottom", "opposite_charge_of_the_moved_ions_e": 3}, "levels_eV": {"the_top's_vacuum_over_the_bottom's": {"r²SCAN+rVV10": -0.11, "r²SCAN": -0.11, "PBEsol": -0.1, "LDA": -0.09}, "about_the_edges": "Against the vacuum beside each face. The film's own edges are its last filled and first empty levels, wherever in the film they lie. The crystal's edges are those of the bulk, placed by the mean potential at the middle layers' cations, so they leave out surface states and confinement.", "the_film's_own_edges": {"r²SCAN+rVV10": {"top": {"ionisation_energy": 7.01, "electron_affinity": 2.98}, "bottom": {"ionisation_energy": 7.13, "electron_affinity": 3.1}, "gap": 4.03}, "one-shot HSE06": {"top": {"ionisation_energy": 7.73, "electron_affinity": 2.52}, "bottom": {"ionisation_energy": 7.85, "electron_affinity": 2.63}, "gap": 5.21}}, "the_crystal's_edges": {"r²SCAN+rVV10": {"top": {"ionisation_energy": 7.27, "electron_affinity": 2.7}, "bottom": {"ionisation_energy": 7.39, "electron_affinity": 2.81}, "gap": 4.58}, "one-shot HSE06": {"top": {"ionisation_energy": 8.03, "electron_affinity": 2.23}, "bottom": {"ionisation_energy": 8.14, "electron_affinity": 2.35}, "gap": 5.8}}, "change_in_the_crystal's_ionisation_energy_from_the_bare_film_as_the_faces'_mean": {"r²SCAN+rVV10": 1.08, "one-shot HSE06": 1.08, "methods_agree_on_the_sign": "yes"}}, "r²SCAN+rVV10_structure": {"about": "Coordinations are Hoppe's effective ones, with their weighted bond lengths. An anion's charge is Bader's, with its hydrogens'. A face's anions are those down to 1.2 Å under its outer layer of cations.", "space_group_within_0.05_A": "P1", "its_cut_leaves_two_like_faces": false, "the_crystal": {"coordination": 6.8, "bond_A": 2.139, "bader_charge_e": 2.67, "anions": ["8 O on 3 cations at 2.11 Å, -1.33 e", "8 O on 4 cations at 2.18 Å, -1.34 e"]}, "layers_of_cations_from_the_top": {"coordination": [5.2, 6.5, 6.7, 7.0, 6.9, 6.7, 6.8, 5.4], "bond_A": [2.055, 2.133, 2.145, 2.153, 2.151, 2.141, 2.138, 2.072], "bader_charge_e": [2.64, 2.67, 2.66, 2.67, 2.67, 2.66, 2.68, 2.63]}, "spacings_between_them_A": [1.668, 1.831, 1.744, 1.766, 1.729, 1.893, 1.535], "their_changes_from_the_crystal's_percent": [-6.1, 2.1, -1.8, -1.5, -2.7, 5.5, -13.6], "each_face's_anions_and_any_foreign_ones_inside": {"top": ["1 F on 1 cation at 1.92 Å, -0.70 e", "2 F on 2 cations at 2.19 Å, -0.77 e", "1 O on 2 cations at 2.03 Å, -1.32 e", "6 O on 3 cations at 2.10 Å, -1.30 e"], "bottom": ["1 F on 1 cation at 1.91 Å, -0.70 e", "2 F on 2 cations at 2.17 Å, -0.79 e", "1 O on 2 cations at 2.00 Å, -1.26 e", "6 O on 3 cations at 2.11 Å, -1.29 e"]}, "cell_A": [[5.248, 0.0, 0.0], [0.036, 14.284, 0.0], [0.0, 0.0, 30.2]], "fractional_positions": {"F": "0.5297 0.1126 0.7678; 0.3771 0.9681 0.7214; 0.8441 0.9318 0.7075; 0.6679 0.3058 0.2998; 0.3866 0.9302 0.2878; 0.0566 0.4854 0.2322", "O": "0.5191 0.4815 0.7240; 0.2481 0.2533 0.7102; 0.2695 0.7422 0.7074; 0.7387 0.7232 0.6984; 0.7240 0.2360 0.6981; 0.1106 0.1050 0.6703; 0.1198 0.5968 0.6676; 0.2108 0.3838 0.6521; 0.6173 0.0665 0.6513; 0.2199 0.8734 0.6496; 0.6266 0.5696 0.6434; 0.7273 0.3685 0.6411; 0.7280 0.8523 0.6380; 0.3657 0.2328 0.6148; 0.3591 0.7292 0.6085; 0.8648 0.1898 0.5947; 0.2503 0.0058 0.5917; 0.8699 0.6904 0.5906; 0.2489 0.5097 0.5875; 0.7486 0.9840 0.5810; 0.7490 0.4836 0.5740; 0.0898 0.3524 0.5607; 0.1120 0.8596 0.5495; 0.5936 0.2944 0.5349; 0.2291 0.1322 0.5325; 0.6134 0.8162 0.5314; 0.2501 0.6323 0.5287; 0.7345 0.1098 0.5226; 0.7377 0.6095 0.5179; 0.3951 0.4541 0.5095; 0.3610 0.9823 0.4929; 0.9003 0.3970 0.4814; 0.8567 0.9490 0.4739; 0.2365 0.7580 0.4711; 0.2597 0.2566 0.4710; 0.7548 0.7359 0.4611; 0.7417 0.2312 0.4599; 0.1001 0.5622 0.4563; 0.1164 0.1108 0.4331; 0.5970 0.5101 0.4324; 0.2487 0.8854 0.4151; 0.6033 0.0672 0.4119; 0.2411 0.3793 0.4094; 0.7313 0.8614 0.4045; 0.3702 0.6795 0.3992; 0.7499 0.3564 0.3978; 0.8670 0.6355 0.3796; 0.8446 0.1893 0.3610; 0.3147 0.2324 0.3591; 0.2281 0.0108 0.3538; 0.2486 0.5114 0.3512; 0.1132 0.8053 0.3456; 0.7539 0.9833 0.3428; 0.7251 0.4867 0.3370; 0.6153 0.7659 0.3261; 0.1566 0.3666 0.3035; 0.2317 0.6445 0.2943; 0.2667 0.1234 0.2883; 0.7844 0.1146 0.2858; 0.7574 0.6242 0.2833; 0.9323 0.8798 0.2636", "Zr": "0.4523 0.1275 0.7062; 0.4691 0.6126 0.6983; 0.9542 0.9898 0.6421; 0.9616 0.4899 0.6316; 0.4502 0.8716 0.5860; 0.4526 0.3726 0.5824; 0.9570 0.2443 0.5244; 0.9649 0.7385 0.5231; 0.4629 0.1223 0.4703; 0.4604 0.6236 0.4660; 0.9530 0.9945 0.4080; 0.9506 0.4933 0.4048; 0.4576 0.8795 0.3550; 0.4512 0.3810 0.3494; 0.0286 0.2296 0.3054; 0.9479 0.7535 0.2914", "Hf": "0.4963 0.3547 0.6956; 0.5142 0.8470 0.6945; 0.0131 0.2457 0.6505; 0.0200 0.7404 0.6494; 0.5244 0.1187 0.5846; 0.5294 0.6163 0.5780; 0.0236 0.0022 0.5299; 0.0337 0.4968 0.5226; 0.5253 0.8651 0.4660; 0.5342 0.3676 0.4638; 0.0248 0.2529 0.4143; 0.0280 0.7498 0.4100; 0.5231 0.6233 0.3417; 0.5319 0.1109 0.3402; 0.0237 0.0002 0.2935; 0.0210 0.5228 0.2926"}}, "notes_on_the_results": {"doubts": ["By formal charges, the crystal's polarisation and any moved ions leave over 11 μC/cm² on each face. So its energy and stress include those of the field and the changed polarisation throughout it, and aren't its faces' own.", "The bare film that its change counts from is only metastable, 0.35 J/m² over one that has left the phase, in r²SCAN+rVV10.", "It seems to have split into two opposed polar domains, so no shift is given."]}, "run_times": ["a crystal's r²SCAN+rVV10 relaxation in VASP, with steps from PET-MAD, 5 runs (12 to 24 atoms): 246 to 776 s each on 16 vCPUs (AMD EPYC, Intel Xeon).", "a search of the faces with the learned potential PET-MAD, 6 runs (48 to 99 atoms): 553 to 1,138 s each on 16 vCPUs (AMD EPYC, Intel Xeon).", "a film's r²SCAN+rVV10 relaxation in VASP, with steps from PET-MAD, 10 runs (99 atoms): 856 to 2,382 s each on 32 vCPUs (AMD EPYC, Intel Xeon).", "relaxations with the learned potential PET-MAD, 4 runs (48 to 99 atoms): 75 to 108 s each on 8 vCPUs (AMD EPYC, Intel Xeon).", "a film's single points in VASP, in r²SCAN+rVV10, r²SCAN, PBEsol and the LDA, with Bader's charges by critic2 (99 atoms): 3,348 s on 32 vCPUs (Intel Xeon).", "a film's one-shot HSE06 single point in VASP, after one in r²SCAN+rVV10 (99 atoms): 1,804 s on 32 vCPUs (AMD EPYC).", "a crystal's single points in VASP, in r²SCAN+rVV10, r²SCAN, PBEsol and the LDA, with Bader's charges by critic2, 3 runs (12 to 24 atoms): 169 to 322 s each on 16 vCPUs (AMD EPYC).", "a crystal's one-shot HSE06 single point in VASP, after one in r²SCAN+rVV10 (24 atoms): 302 s on 16 vCPUs (AMD EPYC).", "a crystal's one-shot HSE06 single point in VASP, after one in r²SCAN+rVV10, 3 runs (12 atoms): 174 to 210 s each on 8 vCPUs (AMD EPYC).", "a film's r²SCAN+rVV10 relaxation in VASP, with steps from PET-MAD, 6 runs (48 atoms): 423 to 2,193 s each on 16 vCPUs (AMD EPYC, Intel Xeon).", "a film's single points in VASP, in r²SCAN+rVV10, r²SCAN, PBEsol and the LDA, with Bader's charges by critic2 (48 atoms): 595 s on 16 vCPUs (Intel Xeon).", "a film's one-shot HSE06 single point in VASP, after one in r²SCAN+rVV10 (48 atoms): 780 s on 16 vCPUs (AMD EPYC).", "a film's HSE06 single point in VASP, after one in r²SCAN+rVV10 (48 atoms): 4,811 s on 32 vCPUs (AMD EPYC).", "a crystal's single points in VASP, in r²SCAN+rVV10, r²SCAN, PBEsol and the LDA, with Bader's charges by critic2 (12 atoms): 135 s on 8 vCPUs (AMD EPYC).", "a crystal's HSE06 single point in VASP, after one in r²SCAN+rVV10 (12 atoms): 1,441 s on 32 vCPUs (AMD EPYC).", "a molecule's r²SCAN+rVV10 relaxation in VASP, and its single points in the other functionals, 2 runs (2 to 3 atoms): 457 to 496 s each on 16 vCPUs (AMD EPYC)."]}